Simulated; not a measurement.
{"formula": "Fr2NaMoF6", "space_group": "Fm-3m", "property": "band gap", "method": {"name": "HSE06, without phonons or spin–orbit coupling", "program": "dft", "known_error": "In our one test on a magnet of a 4d or 5d metal HSE06's gap was about 2 eV wider than the measured one, and in 44 magnetic insulators of 3d metals it missed by 0.7 eV on average."}, "notes": ["The least direct gap is taken within one spin.", "Excitations within a partly filled d shell can absorb light far below this gap.", "Spin–orbit coupling, which is left out, may change this gap.", "An atomic sphere holds only a third to three quarters of a 4d or 5d ion's spin.", "The remaining notes are on the crystal's structure and ground state.", "Nearly all the compounds of Fr from which the hull is built are copies of like elements' compounds, so a missing competing phase is likelier than usual.", "The gap in r²SCAN+U may be too narrow, but a U on Mo or W can also open a gap in a crystal that is really a metal.", "r²SCAN+U can choose the wrong magnetic order, or give one to a crystal that really has none."], "caution": "The crystal's structure or ground state is in some doubt; see the notes after the results.", "values": {"band_gap_eV": 4.52, "gap_type": "between opposite spins", "valence_top_at": "X", "conduction_bottom_at": "Γ", "least_direct_gap_eV": 4.64, "least_direct_gap_at": "Γ", "band_gap_with_spin_orbit_eV": null, "sizes_of_the_largest_moments_within_atomic_spheres_μB": {"Mo": 1.77}}, "structure": {"cell": {"a": 8.978}, "sites": [["Fr", "8c", 0.25, 0.25, 0.25], ["Na", "4a", 0, 0, 0], ["Mo", "4b", 0.5, 0.5, 0.5], ["F", "24e", 0.268, 0, 0]], "relaxed_in": "r²SCAN+U (U = 2.7 eV on Mo)", "starting_structure": "a guess, made by putting other elements into another crystal's structure, with its cell estimated from like compounds, by learned potentials and a fit to DFT's volumes"}, "ground_state": {"method": "r²SCAN+U", "program": "dft", "energy_above_hull_meV_per_atom": 0, "band_gap_eV": 4.65, "band_gap_with_spin_orbit_eV": 4.62, "magnetic_order": "ferromagnetic", "kind_of_order_is_decided_in_this_method": false}, "notes_on_the_results": {"notes": ["The valence top is in the majority spin, and the conduction bottom in the other.", "HSE06 with spin–orbit coupling isn't set up here for magnets. The change that the coupling makes in r²SCAN+U would leave a gap of 4.49 eV, but what it does to this partly filled shell there needn't hold in HSE06.", "The remaining notes are on the crystal's structure and ground state.", "The magnetic order is undecided, since the lowest states are too close to rank with confidence.", "The gap depends on the order: in r²SCAN+U and on the same k-points, another state, with opposed spins and no net moment, has a gap that is 0.11 eV wider."]}, "run_times": {"this_property": ["HSE06 single point with band energies (10 atoms, 3×3×3 k-mesh, bands at 4 k-points, spin-polarised): 30 s on 16 vCPUs (Intel Xeon).", "PBEsol+U single point (10 atoms, 16 k-points, spin-polarised): 8 s on 4 vCPUs (Intel Xeon).", "HSE06 single point (10 atoms, 3×3×3 k-mesh, spin-polarised): 8 s on 16 vCPUs (AMD EPYC).", "Together these used 11 vCPU-minutes."]}}